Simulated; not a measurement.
{"series": "Ions by the loss of NMe2 from ZrF₄₋ₙ(NMe2)ₙ, in the gas", "what_changes": "the number of F ligands that NMe2 replaces, n", "about": "These values are gathered from the members' own records, and the series may have further members that aren't given here. A pair of members is compared in the methods that have both. The methods disagree on it if two put it in opposite orders, each by more than any stated margin, and it's otherwise too close to tell if one is within that margin. Signs are counted likewise. A percentage is null where the mean size is within the margin. Agreement between methods doesn't show that they're right.", "quantities": [{"quantity": "the threshold at 0 K of dissociative attachment, with the electron on what is lost, in eV", "methods_and_checks": ["A threshold is the least energy that an electron has to bring for the parts at rest, with no barrier or resonance calculated, and a negative one means that the step gives out energy. Single points in PySCF, in a triple-zeta basis with diffuse functions (quadruple zeta for CCSD(T)), on ωB97X-D3(BJ) structures, with a shared spin–orbit shift and, unless the value is vertical, zero-point energy. A member may never have been made. Each ion has the lowest form that any start reached. Other isomers weren't searched for, and may lie lower. Thresholds of attachment aren't checked against measurements."], "members": [{"member": "e⁻ + ZrF3(NMe2) → ZrF3 + NMe2⁻", "ωB97M-V": 3.38, "PBE0-D3(BJ)": 3.36, "r²SCAN-D4": 3.28, "B2GP-PLYP-D3(BJ)": 3.5, "CCSD(T)": 3.45}, {"member": "e⁻ + ZrF2(NMe2)2 → ZrF2(NMe2) + NMe2⁻", "ωB97M-V": 3.28, "PBE0-D3(BJ)": 3.22, "r²SCAN-D4": 3.12, "B2GP-PLYP-D3(BJ)": 3.38}, {"member": "e⁻ + Zr(NMe2)4 → Zr(NMe2)3 + NMe2⁻", "ωB97M-V": 3.32, "PBE0-D3(BJ)": 3.24, "r²SCAN-D4": 3.11, "B2GP-PLYP-D3(BJ)": 3.41}], "agreement": {"margin": 0.05, "all methods": {"on_each_member's_sign": {"agree": 3, "disagree": 0}, "on_each_pair's_order": {"agree": 2, "disagree": 0, "too_close_to_tell": 1}}, "PBE0-D3(BJ) against ωB97M-V": {"on_each_member's_sign": {"agree": 3, "disagree": 0}, "on_each_pair's_order": {"agree": 2, "disagree": 0, "too_close_to_tell": 1}, "mean_difference": -0.0533, "mean_absolute_difference_as_percent_of_the_mean_size": 1.6, "mean_absolute_difference_in_changes_between_members_as_percent_of_their_mean_size": 60.0}, "r²SCAN-D4 against ωB97M-V": {"on_each_member's_sign": {"agree": 3, "disagree": 0}, "on_each_pair's_order": {"agree": 2, "disagree": 0, "too_close_to_tell": 1}, "mean_difference": -0.157, "mean_absolute_difference_as_percent_of_the_mean_size": 4.7, "mean_absolute_difference_in_changes_between_members_as_percent_of_their_mean_size": 110.0}, "B2GP-PLYP-D3(BJ) against ωB97M-V": {"on_each_member's_sign": {"agree": 3, "disagree": 0}, "on_each_pair's_order": {"agree": 2, "disagree": 0, "too_close_to_tell": 1}, "mean_difference": 0.103, "mean_absolute_difference_as_percent_of_the_mean_size": 3.1, "mean_absolute_difference_in_changes_between_members_as_percent_of_their_mean_size": 30.0}}}, {"quantity": "the threshold at 0 K of dissociative ionisation, in eV", "methods_and_checks": ["A threshold is the least energy that an electron has to bring for the parts at rest, with no barrier or resonance calculated, and a negative one means that the step gives out energy. Single points in PySCF, in a triple-zeta basis with diffuse functions (quadruple zeta for CCSD(T)), on ωB97X-D3(BJ) structures, with a shared spin–orbit shift and, unless the value is vertical, zero-point energy. A member may never have been made. Each ion has the lowest form that any start reached. Other isomers weren't searched for, and may lie lower. The check that follows covers only the members that are marked as within it. On 16 measured thresholds of dissociative ionisation (of halomethanes, three hydrides and three carbonyls), ωB97M-V is off by a mean of 0.25 eV (2.1%), which passes the limit of 3% that was set beforehand, as do its trends."], "members": [{"member": "e⁻ + ZrF3(NMe2) → ZrF3⁺ + NMe2 + 2 e⁻", "ωB97M-V": 11.73, "PBE0-D3(BJ)": 11.67, "r²SCAN-D4": 11.53, "B2GP-PLYP-D3(BJ)": 11.9, "CCSD(T)": 11.9}, {"member": "e⁻ + ZrF2(NMe2)2 → ZrF2(NMe2)⁺ + NMe2 + 2 e⁻", "ωB97M-V": 10.4, "PBE0-D3(BJ)": 10.3, "r²SCAN-D4": 10.19, "B2GP-PLYP-D3(BJ)": 10.49}, {"member": "e⁻ + Zr(NMe2)4 → Zr(NMe2)3⁺ + NMe2 + 2 e⁻", "ωB97M-V": 8.96, "PBE0-D3(BJ)": 8.78, "r²SCAN-D4": 8.66, "B2GP-PLYP-D3(BJ)": 8.94}], "agreement": {"margin": 0.05, "all methods": {"on_each_member's_sign": {"agree": 3, "disagree": 0}, "on_each_pair's_order": {"agree": 3, "disagree": 0}}, "PBE0-D3(BJ) against ωB97M-V": {"on_each_member's_sign": {"agree": 3, "disagree": 0}, "on_each_pair's_order": {"agree": 3, "disagree": 0}, "mean_difference": -0.113, "mean_absolute_difference_as_percent_of_the_mean_size": 1.1, "mean_absolute_difference_in_changes_between_members_as_percent_of_their_mean_size": 4.3}, "r²SCAN-D4 against ωB97M-V": {"on_each_member's_sign": {"agree": 3, "disagree": 0}, "on_each_pair's_order": {"agree": 3, "disagree": 0}, "mean_difference": -0.237, "mean_absolute_difference_as_percent_of_the_mean_size": 2.3, "mean_absolute_difference_in_changes_between_members_as_percent_of_their_mean_size": 3.6}, "B2GP-PLYP-D3(BJ) against ωB97M-V": {"on_each_member's_sign": {"agree": 3, "disagree": 0}, "on_each_pair's_order": {"agree": 3, "disagree": 0}, "mean_difference": 0.08, "mean_absolute_difference_as_percent_of_the_mean_size": 0.9, "mean_absolute_difference_in_changes_between_members_as_percent_of_their_mean_size": 6.9}}}, {"quantity": "the threshold at 0 K of dissociative attachment, with the electron on what remains, in eV", "methods_and_checks": ["A threshold is the least energy that an electron has to bring for the parts at rest, with no barrier or resonance calculated, and a negative one means that the step gives out energy. Single points in PySCF, in a triple-zeta basis with diffuse functions (quadruple zeta for CCSD(T)), on ωB97X-D3(BJ) structures, with a shared spin–orbit shift and, unless the value is vertical, zero-point energy. A member may never have been made. Each ion has the lowest form that any start reached. Other isomers weren't searched for, and may lie lower. Thresholds of attachment aren't checked against measurements."], "members": [{"member": "e⁻ + ZrF3(NMe2) → ZrF3⁻ + NMe2", "ωB97M-V": 2.83, "PBE0-D3(BJ)": 2.86, "r²SCAN-D4": 2.85, "B2GP-PLYP-D3(BJ)": 2.95, "CCSD(T)": 2.84}, {"member": "e⁻ + ZrF2(NMe2)2 → ZrF2(NMe2)⁻ + NMe2", "ωB97M-V": 3.17, "PBE0-D3(BJ)": 3.14, "r²SCAN-D4": 3.09, "B2GP-PLYP-D3(BJ)": 3.24}, {"member": "e⁻ + Zr(NMe2)4 → Zr(NMe2)3⁻ + NMe2", "ωB97M-V": 3.71, "PBE0-D3(BJ)": 3.56, "r²SCAN-D4": 3.45, "B2GP-PLYP-D3(BJ)": 3.67}], "agreement": {"margin": 0.05, "all methods": {"on_each_member's_sign": {"agree": 3, "disagree": 0}, "on_each_pair's_order": {"agree": 3, "disagree": 0}}, "PBE0-D3(BJ) against ωB97M-V": {"on_each_member's_sign": {"agree": 3, "disagree": 0}, "on_each_pair's_order": {"agree": 3, "disagree": 0}, "mean_difference": -0.05, "mean_absolute_difference_as_percent_of_the_mean_size": 2.2, "mean_absolute_difference_in_changes_between_members_as_percent_of_their_mean_size": 20.5}, "r²SCAN-D4 against ωB97M-V": {"on_each_member's_sign": {"agree": 3, "disagree": 0}, "on_each_pair's_order": {"agree": 3, "disagree": 0}, "mean_difference": -0.107, "mean_absolute_difference_as_percent_of_the_mean_size": 3.7, "mean_absolute_difference_in_changes_between_members_as_percent_of_their_mean_size": 31.8}, "B2GP-PLYP-D3(BJ) against ωB97M-V": {"on_each_member's_sign": {"agree": 3, "disagree": 0}, "on_each_pair's_order": {"agree": 3, "disagree": 0}, "mean_difference": 0.05, "mean_absolute_difference_as_percent_of_the_mean_size": 2.4, "mean_absolute_difference_in_changes_between_members_as_percent_of_their_mean_size": 18.2}}}]}